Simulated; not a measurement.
{"formula": "V2IBr3", "space_group": "C2/m", "property": "magnetic ground state among collinear orders", "method": {"name": "r²SCAN+U+rVV10 (U = 1 eV on V)", "program": "dft", "known_error": "On oxides and halides with a U in our tests, it told rightly whether a magnet has a net moment or is an antiferromagnet in 158 of 184, missed measured ordered moments by 0.3 μB on average, and gave an order to 10 of 11 that really have none. Its competing phases and elements may have used any of our builds. Put on one zero, their energies agreed within 0.13 meV per atom in nine of ten, but about one magnetic run in fifty ended in another state."}, "notes": ["The moments are spins alone, and a site's is that within a sphere whose radius is about 0.4 of its atom's shortest bond.", "A label such as V1 counts that element's sites, in the structure's order.", "The values with spin–orbit coupling rest on a further run, with no atom moved and the spins started along c. All the others leave it out.", "In our tests on five chlorides and bromides, the gap in r²SCAN with a U was up to 1.5 eV too narrow."], "caution": "Some of these results are doubtful; see the notes after them.", "values": {"magnetic_order": "antiferromagnetic", "kind_of_order_is_decided_in_this_method": true, "net_moment_μB_per_formula_unit": 0.0, "site_moments_μB": {"V1": [2.57, -2.57], "V2": [2.58, -2.58]}, "with_spin_orbit": {"sizes_of_spin_moments_μB": {"V": 2.57}}, "without_it_on_the_same_k_points": {"sizes_of_spin_moments_μB": {"V": 2.57}}, "list_of_orders": [{"order": "the ground state's order (spins opposed in all of the V2–V2 pairs at 3.81 Å, all of the V1–V1 pairs at 3.85 Å, none at 3.90 Å and all at 6.73 Å)", "energy_meV_per_magnetic_atom": -9.0}, {"order": "spins opposed in all of the V2–V2 pairs at 3.81 Å, all of the V1–V1 pairs at 3.85 Å, none at 3.90 Å and 2/3 at 6.73 Å", "energy_meV_per_magnetic_atom": -8.5}, {"order": "spins opposed in all of the V2–V2 pairs at 3.81 Å, none of the V1–V1 pairs at 3.85 Å, none at 3.90 Å and none at 6.73 Å", "energy_meV_per_magnetic_atom": -8.2}, {"order": "parallel spins", "energy_meV_per_magnetic_atom": 0}]}, "structure": {"cell": {"a": 16.692, "b": 3.892, "c": 13.172, "beta": 128.52}, "sites": [["V", "4i", 0.248, 0, 0.1227], ["V", "4i", 0.2507, 0, 0.6225], ["I", "4i", 0.1173, 0, 0.1906], ["Br", "4i", 0.1398, 0, 0.7053], ["Br", "4i", 0.3644, 0, 0.544], ["Br", "4i", 0.3632, 0, 0.0497]], "relaxed_in": "r²SCAN+U+rVV10 (U = 1 eV on V)", "starting_structure": "a guess, made by putting other elements into another crystal's structure, and relaxing or resizing it with learned potentials"}, "ground_state": {"method": "r²SCAN+U+rVV10", "program": "dft", "energy_above_hull_meV_per_atom": 14}, "notes_on_the_results": {"notes": ["By their coarse meshes of k-points, the list's energies can be several meV off.", "Spins are opposed in all of the V2–V2 pairs at 3.76 Å and in all of the V1–V1 pairs at 3.81 Å. The spins form alternating (1 0 −1) layers, 3.3 Å apart.", "This is the lowest state found from 32 collinear starts. The list's distances and energies, per V, are from rougher runs with fewer k-points, on the structure relaxed from parallel spins. With the two compared states relaxed and with the full k-points, this state lies 14.5 meV per V below parallel spins. The list leaves out further states, from −8.2 up."]}}